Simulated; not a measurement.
{"material": "amorphous Hf₀.₈Sc₀.₂O₁.₉ on monolayer WSe₂", "family": "amorphous insulators on monolayer channels", "design": {"channel": "WSe2", "host": "Hf", "guest": "Sc", "share": 0.2, "nitrogen": 0}, "what": "band alignment of amorphous Hf₀.₈Sc₀.₂O₁.₉ and monolayer WSe₂, as the mean of 16 stacks", "method": "A stack is periodic, with one perfect trigonal prismatic sheet of 12 formula units between the two faces of a film of the insulator. The film was melted and quenched alone by the learned potential PET-MAD, with every mass set to 25 u, and four hydrogens on each face, which extra anions balance (two H₂O in an oxide). Restraints kept it within 21 Å, the anions apart, and each hydrogen on an anion near its face. That potential, with D3's dispersion, laid the sheet on the film and set the stack's height. Then r²SCAN+rVV10 relaxed its atoms for up to about eight steps at Γ, and r²SCAN at one other k-point lined up the sheet and the film's middle by the potentials at their atoms. The insulator's edges are medians over 6 cells of the glass alone, which PET-MAD quenched and r²SCAN relaxed. They are from PBE0 with 1/ε∞ of exact exchange, in one snapshot of PET-MAD's zero-point and 300 K vibrations. The sheet is cut from the 2H crystal, as r²SCAN+rVV10 relaxes that. Its edges are the free sheet's in HSE06, each moved as spin–orbit coupling moves r²SCAN's. The code is our DFT code, but for the crystal, the spin–orbit shifts and the glass's ε∞, which are VASP's. The optical permittivity is from r²SCAN in VASP.", "check_against_measurements": {"summary": "This method failed its check, against 20 barriers for holes by photoemission on MoS₂ and WS₂ of one or more layers. A change of insulator was 1.31 eV off (root mean square), where 0.5 was allowed and predicting no change gives 1.28. The values were 1.0 eV off, and the worst, one each of TiO₂ and ZnO, 2.5 eV. Three changes of channel on silica were 0.95 eV off, against 0.57. Six conduction edges by internal photoemission were from 0.4 eV too low to 1.4 eV too high. These figures are from before hydrogen was tethered to the anions in the melt. The channel's gap, which the barrier for electrons subtracts, is unchecked, as are the density, the permittivity and the bonds.", "properties": {}}, "caveats": ["The barriers rest on the dipoles of the film's faces, which the potential and the assumed amount of hydrogen set, and the standard errors leave that out. The potential feels no long-range field, and nothing keeps a film unpolarised. So a stack's barriers are for the film's middle, between faces whose own can differ by 2 eV. An insulator that is grown on a sheet may meet it quite differently, and its screening of the sheet's gap isn't included.", "A stack has a gap if r²SCAN gives it over 0.3 eV at its one k-point. The others are averaged in, and the mean is unsound if they are the majority.", "By our own rule, a cell is partly crystallised if its cations' strongest Bragg peak is over half a perfect crystal's. Glassy ones have 0.15 to 0.4 of it, and some lie between.", "The hybrid's gaps of these glasses can miss those of real films by about 2 eV either way. Silica's is 9.9 eV against a measured 8.9 (Afanas'ev and Stesmans, 2000).", "The quick quench leaves defects in some films, such as molecules of water, or silicon with under four anions."], "percent_of_stacks_with_a_gap": 100.0, "channel_gap_ev": 1.763, "values": {"electron_barrier_ev": 1.656, "hole_barrier_ev": 2.814, "insulator_gap_ev": 6.232, "density_g_cm3": 7.743, "optical_permittivity": 3.948}, "standard_errors_of_sampling": {"electron_barrier_ev": 0.1, "hole_barrier_ev": 0.106, "insulator_gap_ev": 0.119, "density_g_cm3": 0.139, "optical_permittivity": 0.07}, "standard_deviation_between_stacks_ev": 0.289, "with_the_glass_edges_from": {"r2scan": {"electron_barrier_ev": 1.01, "hole_barrier_ev": 1.874}, "hse06": {"electron_barrier_ev": 1.418, "hole_barrier_ev": 2.557}, "dielectric_dependent_pbe0_at_rest": {"electron_barrier_ev": 1.836, "hole_barrier_ev": 2.952}}, "partly_crystallised_but_counted_with_the_rest": {"stacks": "1 of 16", "cells_of_the_glass": "0 of 6"}, "estimate_for_four_sheets": {"how": "No such stack was calculated. Four free sheets' edges are placed by the potentials at their outermost sheet's atoms, in the monolayer's line-up. They are from a 6×6 k-mesh, which can widen the gap by about 0.1 eV.", "electron_barrier_ev": 1.772, "hole_barrier_ev": 2.871, "channel_gap_ev": 1.59}, "definitions": "The barrier for holes is the channel's valence edge less the insulator's, and that for electrons is the insulator's conduction edge less the channel's. By our own rule, the glass's valence edge passes over one filled level for every 20 anions, which in oxides usually puts it 0.2 to 0.7 eV under the highest, and with nitrogen can put it further. Its conduction edge passes over up to as many empty levels that are spread over fewer than ten atoms.", "run_times": ["r²SCAN and HSE06 on the channel in our DFT code, 2 runs (3 to 12 atoms): 24 to 45 s each on 16 vCPUs (AMD EPYC, Intel Xeon).", "melt, quench and vibrations of the glass with PET-MAD, 6 runs (87 atoms): 2,039 to 2,196 s each on 4 vCPUs (AMD EPYC).", "r²SCAN relaxation of the glass in our DFT code, 6 runs (87 atoms): 123 to 295 s each on 16 vCPUs (AMD EPYC, Intel Xeon).", "levels of the glass in our DFT code, once with HSE06 and twice with dielectric-dependent PBE0, 6 runs (87 atoms): 292 to 955 s each on 16 vCPUs (AMD EPYC, Intel Xeon).", "melt and quench of the film with PET-MAD, 16 runs (128 atoms): 948 to 3,147 s each on 4 vCPUs (AMD EPYC, Intel Xeon).", "relaxation of the sheet on the film with PET-MAD and D3, 16 runs (164 atoms): 314 to 752 s each on 4 vCPUs (AMD EPYC, Intel Xeon).", "r²SCAN+rVV10 relaxation of the stack in our DFT code, 16 runs (164 atoms): 110 to 326 s each on 16 vCPUs (AMD EPYC, Intel Xeon)."]}